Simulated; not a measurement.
{"formula": "SrCaCoN2", "space_group": "C2/m", "property": "orbital make-up of the electronic states", "method": {"name": "r²SCAN, with Löwdin's projections of the states", "program": "our DFT code", "known_error": "In our tests on 61 crystals, our DFT code and VASP agreed within 0.05 eV on a centre and 1 point on a share nine times in ten, but another choice of orbitals often changes a share by 10 to 60% of itself, and typically moves a centre by 0.1 eV, or by 0.3 for an early metal's d and 0.7 for a metal's p."}, "notes": ["Our DFT code projects the states on free atoms' orbitals, made orthogonal by Löwdin's method, and our own script averages over energy, so counts and shares are approximate.", "A shell's centre is the mean energy of the middle 80% of its filled states, over all its element's atoms, and its marks are the means around their 10% and 90% points. Its count includes its share of the bonds, so a formally empty shell has one too.", "What a shell has below the lowest energy that is counted, as in the 2s bands of N, O and F, is left out, so its count can be short.", "Energies are from the valence-band top, and states are counted down to −12 eV. A shell may have gaps between its marks, so its centre is a mean and needn't be a level. Weight in a distant band can pull a mark far out, and the centre too.", "The shares of the highest filled and the lowest empty state are means over any states that are degenerate with them. Those within 0.3 eV can differ, since a flatter band nearby can outweigh that state.", "The rest of the states lies in shells that aren't named, such as most elements' outer s, or in no orbital, as between the atoms. Most metals' empty p shells aren't projected on, so their neighbours' counts and shares take in part of that weight.", "The empty d shells of Sr and Ca are projected on for the shares, and not for the counts.", "The d shells of Sr and Ca are wide enough to take in part of the neighbours' states, so their weight in the filled states can be too high.", "The remaining notes are on the crystal's structure and ground state.", "r²SCAN can choose the wrong magnetic order, or give one to a crystal that really has none."], "caution": "The crystal's structure or ground state is in some doubt; see the notes after the results.", "values": {"filled_shells": {"Co 3d": {"electrons_per_atom": 7.4, "centre_eV": -2.74, "lower_mark_eV": -5.1, "upper_mark_eV": -0.6}, "N 2p": {"electrons_per_atom": 4.6, "centre_eV": -3.12, "lower_mark_eV": -5.0, "upper_mark_eV": -1.1}}, "shares_within_0.3_eV_of_the_valence_band_top_percent": {"Co 3d": 61, "N 2p": 31, "Sr 4d": 4, "Ca 3d": 3, "the rest": 2}, "shares_within_0.3_eV_of_the_conduction_band_bottom_percent": {"Co 3d": 37, "Sr 4d": 21, "Ca 3d": 16, "N 2p": 14, "the rest": 11}, "shares_of_the_highest_filled_state_percent": {"Co 3d": 56, "N 2p": 38, "Ca 3d": 2, "Sr 4d": 1, "the rest": 1}, "shares_of_the_lowest_empty_state_percent": {"Co 3d": 35, "Sr 4d": 23, "Ca 3d": 22, "N 2p": 12, "the rest": 8}}, "structure": {"cell": {"a": 11.539, "b": 4.99, "c": 7.439, "beta": 127}, "sites": [["Sr", "4i", 0.0669, 0, 0.2934], ["Ca", "4i", 0.3186, 0, 0.9399], ["Co", "4i", 0.3713, 0, 0.3739], ["N", "4i", 0.1915, 0, 0.1033], ["N", "4i", 0.4777, 0, 0.6769]], "relaxed_in": "r²SCAN", "starting_structure": "a calculated one, made by putting other elements into a structure from the Materials Project or the Crystallography Open Database and relaxing it with the learned potential PET-OMat"}, "ground_state": {"method": "r²SCAN", "program": "our DFT code", "energy_above_hull_meV_per_atom": 42, "magnetic_order": "antiferromagnetic"}, "notes_on_the_results": {"notes": ["The remaining notes are on the crystal's structure and ground state.", "Without a U, the gap in r²SCAN of a compound with moments on an open d shell can be several times too narrow."]}, "run_times": {"this_property": ["Our DFT code, r²SCAN single point with density of states, 2 runs (20 atoms, 96 k-points, 528-point k-mesh for the density of states, spin-polarised): 65 to 75 s each on 16 vCPUs (AMD EPYC).", "Of these, the runs added for the analysis of the shells (methods run: r²SCAN) used 17 vCPU-minutes.", "Of these, the runs added for the analysis of the band edges (methods run: r²SCAN) used 20 vCPU-minutes.", "A calculation may also rest on runs that weren't added for it."]}}